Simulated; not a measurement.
{"formula": "La2PtSn", "space_group": "Amm2", "property": "optical response and colour of a metal", "method": {"name": "r²SCAN", "program": "dft", "known_error": "In our tests on 21 metals, its reflectance near 633 nm missed the measured one by 4 percentage points in the median, but by 19 to 28 in copper, TiN and AuAl₂, and in an earlier test by 38 in VN."}, "notes": ["The spectrum is that of independent particles, without local fields or spin–orbit coupling. The free electrons' damping isn't calculated, but taken as 0.1 eV. The transitions between bands are smeared by 0.1 eV, and their lifetimes, which would smooth peaks and dips, are left out.", "A reflectance is a flat surface's at normal incidence, and the colour is that of its mirror reflection in daylight. They and ε are means over polarisations. The film is free-standing and has that mean ε, and the sunlight is AM1.5G. The sphere is far smaller than the wavelength, and a value for a range is a mean over photon energy.", "r²SCAN misplaces the f levels of La, so the transitions from or to them are unreliable.", "The lowest plasmon is taken as the first energy at which ε₁ rises through zero with an ε₂ under 2, or under 5 if that zero is sharp. The strongest peak of energy loss can lie far higher. Over 8 eV ε₁ often grazes zero, so the plasmon can be many eV wide, and another zero could have counted. Its energy hasn't been tested against measurement."], "values": {"unscreened_plasma_energy_of_free_electrons_eV": 2.63, "least_unscreened_plasma_energy_over_polarisations_eV": 1.48, "polarisation_of_plasmon_and_onset": "along b", "lowest_plasmon_eV": 12.24, "interband_onset_eV": null, "reflectance_percent": {"450 nm": 44, "550 nm": 46, "633 nm": 54, "650 nm": 55}, "permittivity_at_633_nm": {"ε1": -2.2, "ε2": 18}, "interband_ε2": {"0.5 eV": 32, "0.75 eV": 29, "1 eV": 26, "1.25 eV": 25, "1.5 eV": 26, "2 eV": 17, "3 eV": 11, "5 eV": 10}, "plasmonic_quality_−ε1/ε2_at_633_nm": 0.12, "colour_CIELAB": {"L*": 75, "a*": 4, "b*": 5, "C*": 6}, "sunlight_absorbed_by_an_opaque_piece_percent": 48, "daylight_through_a_10_nm_film_percent": 31, "width_of_hyperbolic_range_eV": 0.07, "absorption_of_a_small_sphere_in_water_um2_per_um3": {"400 to 700 nm": 18, "700 to 1350 nm": 5.0}, "mean_interband_ε2_from_800_to_2500_nm": 28}, "structure": {"cell": {"a": 4.476, "b": 4.382, "c": 11.796}, "sites": [["La", "2a", 0, 0, 0], ["La", "2b", 0.5, 0, 0.284], ["Pt", "2a", 0, 0, 0.7406], ["Sn", "2b", 0.5, 0, 0.5744]], "relaxed_in": "r²SCAN", "starting_structure": "a calculated one from the Open Quantum Materials Database"}, "ground_state": {"method": "r²SCAN", "program": "dft", "energy_above_hull_meV_per_atom": 67, "magnetic_order": "none"}, "notes_on_the_results": {"notes": ["The free electrons' plasma energy is 2.63 eV (2.7 along a, 3.4 along b and 1.5 along c). The plasmon is given for light polarised along b, where the crystal conducts best. That polarisation's ε₁ first rises through zero at 0.86 eV, but with an ε₂ of 20 that is too damped to count as a plasmon. The lowest zero that is sharp, or has little loss, is the plasmon at 12.24 eV.", "Up to 8 eV, the mean ε₂ of the transitions between bands has local peaks of 34 at 0.4 eV, 10 at 5.0 eV and 4.4 at 6.9 eV. For light polarised along b, the ε₂ of the transitions between bands is already over 1 at 0.3 eV, the lowest energy that is looked at, so no onset is given. A clear window, in which it stays under 1 just above the plasmon, is looked for only where the plasmon lies under 5 eV.", "At 633 nm, depending on the polarisation, it reflects 56% along a, 49% along b and 58% along c, a contrast of 9 points.", "The absorption of a small sphere of it in water has no strong, clear peak between 0.5 and 5 eV, but rises to 46 μm² per μm³ by 5 eV. The sphere's plasmon needs ε₁ near −3.5 and a small ε₂.", "From 0.3 eV, the lowest energy that is looked at, to 0.37 eV the crystal is hyperbolic: ε₁ is negative for one polarisation and positive for another, and in both larger in size than ε₂. The loss matters least at 0.30 eV, where ε is −0.33 + 82i along a, −81 + 61i along b and 27 + 17i along c. Its upper end is set by the negative ε₁, and just beyond it ε is −43 + 44i along b."]}, "run_times": {"this_property": ["r²SCAN single point with independent-particle optics (4 atoms, 560 k-points, 140-point k-mesh for the optics, 89 bands, k·p interpolation between the k-points): 57 s on 4 vCPUs (AMD EPYC)."]}}